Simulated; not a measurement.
{"formula": "Ba3MoO6", "space_group": "C2/m", "property": "lattice thermal conductivity", "of": {"temperature_K": 300}, "method": {"name": "harmonic phonons by finite displacements in r²SCAN", "program": "Our DFT code for the forces and phonopy 4.13 for the interpolation, with our own scripts for the force constants and sums", "known_error": "In our tests of r²SCAN, 11 of 136 crystals with a measured structure had an imaginary mode, and in 7 crystals whose lowest mode was at 20i to 73i cm⁻¹, VASP's lay within 9 cm⁻¹ of it."}, "notes": ["Wavevectors q are in the reciprocal axes of the conventional cell.", "The remaining notes are on the crystal's structure and ground state.", "The gap in r²SCAN is typically 20 to 30% too narrow, by our tests."], "caution": "Some of these results are doubtful; see the notes after them.", "values": {"conductivity_W_per_m_K": null}, "structure": {"cell": {"a": 10.503, "b": 6.09, "c": 6.315, "beta": 123.38}, "sites": [["Ba", "2a", 0, 0, 0], ["Ba", "4i", 0.243, 0, 0.7273], ["Mo", "2d", 0, 0.5, 0.5], ["O", "4i", 0.2956, 0, 0.1995], ["O", "8j", 0.0588, 0.277, 0.3523]], "relaxed_in": "r²SCAN", "starting_structure": "a calculated one from the Alexandria database"}, "ground_state": {"method": "r²SCAN", "program": "our DFT code", "energy_above_hull_meV_per_atom": 26, "magnetic_order": "none"}, "notes_on_the_results": {"notes": ["No conductivity was calculated, since the Boltzmann equation needs every phonon to be real.", "There are imaginary modes at 3 of the 6 wavevectors that were calculated. The lowest calculated mode is 42i cm⁻¹ at q = (0, 0, 1/2). It has 51% of its kinetic energy on O and 49% on Ba. O moves furthest. So the crystal would distort at 0 K, unless zero-point motion prevents it. Heat can make such a structure stable, which harmonic phonons can't show."]}, "run_times": {"this_property": ["Our DFT code, r²SCAN single point (10 atoms, 192 k-points): 24 s on 4 vCPUs (AMD EPYC).", "Our DFT code, r²SCAN single point, 86 runs: from 7 s (10 atoms, 192 k-points) to 21 s (20 atoms, 96 k-points) on 16 vCPUs (AMD EPYC), summing to 21 min.", "Our DFT code, r²SCAN DFPT permittivity and Born charges with their ground state (10 atoms, 96 k-points, further k-points of its own for the field's response): 12 s on 16 vCPUs (AMD EPYC).", "phonopy, phonon spectrum and thermal properties from given force constants (10 atoms): 3 s on 4 vCPUs (AMD EPYC).", "phonopy, phonon density of states from given force constants (10 atoms): 2 s on 4 vCPUs (AMD EPYC).", "Together these used 5.8 vCPU-hours."]}}